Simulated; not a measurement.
{"formula": "Ag3IrF7", "space_group": "Cm", "property": "Bader charges", "method": {"name": "r²SCAN, with Bader's analysis of the density", "program": "our DFT code", "known_error": "In our tests on over 100 crystals, our DFT code's and VASP's mean charges of an element differed by 0.01 e in the median, and by about 0.3 e at most, in perchlorates, where our DFT code's match a calculation with all the electrons."}, "notes": ["Sites are numbered by element in the order of the structure's list, and are given only where an element's atoms differ by 0.05 e or more.", "A Bader charge is not an oxidation state: in a salt it's usually smaller, and in an alloy it also counts how the atoms share the space.", "Our own script averages the atoms' charges, and gives any maximum of the density on a bond between two like atoms of a non-metal or metalloid to those atoms.", "The values leave out spin–orbit coupling.", "The remaining notes are on the crystal's structure and ground state.", "The ground state's two gaps alone don't show whether spin–orbit coupling has inverted the bands.", "The magnetic orders were compared without spin–orbit coupling, which is strong on Ir, and can change which is lowest.", "r²SCAN can choose the wrong magnetic order, or give one to a crystal that really has none."], "caution": "The crystal's structure or ground state is in some doubt; see the notes after the results.", "structure": {"cell": {"a": 8.263, "b": 7.497, "c": 5.935, "beta": 119.94}, "sites": [["Ag", "2a", 0, 0, 0], ["Ag", "4b", 0.0219, 0.2313, 0.4138], ["Ir", "2a", 0.5185, 0, 0.9295], ["F", "2a", 0.0332, 0, 0.6497], ["F", "2a", 0.3961, 0, 0.1457], ["F", "2a", 0.6548, 0, 0.7325], ["F", "4b", 0.1757, 0.3124, 0.1609], ["F", "4b", 0.3649, 0.1863, 0.7011]], "relaxed_in": "r²SCAN", "starting_structure": "a calculated one from the Alexandria database"}, "values": {"mean_charges_e": {"Ag": 0.81, "Ir": 2.11, "F": -0.65}, "charges_of_unlike_sites_e": {"Ag1": 0.76, "Ag2": 0.83, "F1": -0.7, "F2": -0.65, "F3": -0.66, "F4": -0.64, "F5": -0.62}, "mean_basin_volumes_Å3": {"Ag": 18.7, "Ir": 12.2, "F": 13.0}}, "ground_state": {"method": "r²SCAN", "program": "our DFT code", "energy_above_hull_meV_per_atom": 17, "magnetic_order": "ferromagnetic", "kind_of_order_is_decided_in_this_method": false}, "notes_on_the_results": {"notes": ["The remaining notes are on the crystal's structure and ground state.", "The magnetic order is undecided, since the lowest states are too close to rank with confidence.", "The gap depends on the order: in r²SCAN and on the same k-points, another state, with opposed spins and no net moment, has a gap that is 0.10 eV wider.", "Without a U, the gap in r²SCAN of a compound with moments on an open d shell can be several times too narrow.", "Spin–orbit coupling takes the ground state's largest spin moment from 0.47 to 0.31 μB."]}, "run_times": {"this_property": ["Our DFT code, r²SCAN single point with Bader charges (11 atoms, 288 k-points, spin-polarised): 53 s on 16 vCPUs (AMD EPYC)."]}}